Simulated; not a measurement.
{"formula": "Ca2Pd2P", "space_group": "C2/c", "property": "relaxed structure and formation energy", "method": {"name": "r²SCAN", "program": "dft", "known_error": "On compounds other than oxides and halides in our tests, it missed measured formation enthalpies by 0.06 eV per atom and volumes by 1.6% on average. Its competing phases and elements may have used any of our builds. Put on one zero, their energies agreed within 0.13 meV per atom in nine of ten, but about one magnetic run in fifty ended in another state."}, "notes": ["A learned potential took the relaxation's first steps, and DFT finished it. No distortion of lower symmetry was looked for, except any that an order of spins or orbitals brings, so the crystal may be unstable against one.", "The hull is built from a list of measured and predicted phases of these elements, in the same method. Most of those were relaxed by a learned potential and then loosely by DFT, which in a few left the potential's cell as it was.", "In our tests the cohesive energies of 22 transition metals missed by 0.4 eV per atom on average, and a compound carries its elements' errors in proportion.", "The states at the Fermi level are averaged over about 0.1 eV.", "The formation energy is relative to fcc Ca, fcc Pd (ferromagnetic in r²SCAN, unlike the real metal; the moments lower that metal by about 10 meV per Pd atom) and black P (measured enthalpies usually start from red P or else from white P, which lies higher).", "Our list of phases has no other structure of this formula, so none was compared."], "structure": {"cell": {"a": 9.65, "b": 5.618, "c": 7.546, "beta": 104.36}, "sites": [["Ca", "8f", 0.1507, 0.1216, 0.1526], ["Pd", "8f", 0.1231, 0.3874, 0.486], ["P", "4e", 0, 0.6754, 0.25]], "relaxed_in": "r²SCAN", "before_relaxation": {"source": "a calculated one from the Alexandria database", "space_group": "C2/c", "cell": {"a": 9.745, "b": 5.678, "c": 7.543, "beta": 104.46}, "sites": [["Ca", "8f", 0.1507, 0.1188, 0.1522], ["Pd", "8f", 0.1231, 0.3877, 0.4849], ["P", "4e", 0, 0.6763, 0.25]]}}, "values": {"formation_energy_eV_per_atom": -0.89, "energy_above_hull_meV_per_atom": 105, "cohesive_energy_eV_per_atom": 4.04, "band_gap_eV": 0.0, "states_at_fermi_level_per_eV_per_atom": 0.25, "unenhanced_sommerfeld_coefficient_mJ_per_K2_per_mol_of_atoms": 0.59, "density_g_per_cm3": 5.43, "volume_Å3_per_atom": 19.82, "magnetic_order": "none", "dimensions_of_bonding": 3, "is_polar": false, "nearest_neighbours_Å": {"Pd–P": 2.48, "Ca–Pd": 2.95}, "neighbours": {"Ca": "6 Pd at 2.95 to 3.11 Å, 4 P at 3.08 to 3.59 Å and 5 Ca (3 at 3.51, 1 at 3.57 and 1 at 3.64 Å)", "Pd": "2 P at 2.48 and 2.58 Å, 2 Pd at 2.75 and 2.86 Å and 6 Ca at 2.95 to 3.11 Å", "P": "4 Pd (2 at 2.48 and 2 at 2.58 Å) and 6 Ca (2 at 3.08, 2 at 3.23 and 2 at 3.28 Å)"}, "lowest_mixture_of_other_formulas": [{"formula": "CaPd2", "space_group": "Fd-3m", "share_of_atoms": 0.45, "formation_energy_eV_per_atom": -0.716, "structure_is_from": "the Materials Project"}, {"formula": "CaPdP", "space_group": "Pmc2_1", "share_of_atoms": 0.3, "formation_energy_eV_per_atom": -1.133, "structure_is_by_analogy": true}, {"formula": "Ca3P2", "space_group": "C2/m", "share_of_atoms": 0.25, "formation_energy_eV_per_atom": -1.334, "structure_is_from": "OQMD"}], "energy_above_that_mixture_meV_per_atom": 105}, "notes_on_the_results": {"notes": ["Through its 4 P, Ca shares edges with 6 Ca, and corners with 16 Ca (Ca–P–Ca 79 to 174°). That count leaves out Pd.", "No lower state came from starting with parallel spins.", "It has no gap, as the valence and conduction bands overlap, by at least 0.39 eV."]}, "run_times": {"relaxation_and_ground_state": ["The learned potential PET-MAD, first guess at the structure, which DFT may not use (10 atoms): 13 s on 4 vCPUs (AMD EPYC).", "r²SCAN single point, 2 runs (10 atoms): 17 s (192 k-points, light settings) and 18 s (48 k-points, spin-polarised) on 4 vCPUs (Intel Xeon).", "r²SCAN single point, 3 runs (10 atoms): from 8 s to 14 s (both of those: 192 k-points, spin-polarised, light settings) on 16 vCPUs (Intel Xeon), summing to 34 s.", "r²SCAN relaxation (10 atoms, 196 k-points, 7 steps): 23 s on 16 vCPUs (Intel Xeon).", "r²SCAN single point with band energies, 3 runs (10 atoms, 240 k-points): from 10 s (bands at 34 k-points) to 57 s (bands at 1,052 k-points) on 16 vCPUs (Intel Xeon), summing to 82 s.", "Together these used 40 vCPU-minutes."]}}